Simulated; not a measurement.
{"material": "amorphous La₂O₃", "defect": "P in place of La", "method": "These results are calculated by density functional theory, in the hybrid HSE06 unless a key names another functional. The film is modelled by 6 periodic cells, with no surface, which were chosen from 9 for a low energy and a wide gap. First the learned potential PET-MAD-S 1.6 quenched them from the melt at about 400 K/ps, with springs to keep hot anions from pairing. r²SCAN then aged each by keeping whichever of over 100 local disturbances lowered it, and r²SCAN+rVV10 relaxed it to zero stress. Plain r²SCAN then relaxed its atoms once more. Each site is a random La atom of a cell. The film only relaxes about the defect, and isn't melted or annealed with it, so an impurity that was there during growth may be bonded otherwise. Our plane-wave PAW DFT code relaxed each charge at fixed volume and spin, first in r²SCAN (500 eV) from distorted starts and from the neighbouring charges' structures, and then in HSE06 (450 eV) from the best of those, at Γ. Spin–orbit coupling and zero-point motion are left out. Charged cells have Kumagai and Oba's correction, and vertical levels that of Gake et al., both in our own code, with the film's dielectric constants from perturbation theory in r²SCAN, at Γ in one to three of its cells.", "known_error": "In our tests, mostly on vacancies, H and main-group guests in oxides and nitrides, a site's thermodynamic level in HSE06 moved by 0.05 eV in VASP at the same structures (root mean square), by 0.2 in a cell four times as large, and by 0.2 with 60% more starts, which moved a mean of six sites by 0.1. Most hardly moved, and a few by 1 eV or more. Those starts moved HSE06's vertical levels by 0.4 eV, and formation energies in both HSE06 and r²SCAN by 0.2, apart from two sites in Si₃N₄. Where we compared them, HSE06's gaps of such cells lay from about 1.5 eV under measured ones (SiO₂ and AlN) to about 1 over (Nb₂O₅), so whether a level near an edge is in a real film's gap isn't settled.", "check_against_measurements": "In HSE06, eleven vertical levels in amorphous oxides were 0.9 eV from measured absorption, photoemission and detrapping energies (root mean square), which misses our bar of 0.6, though an absorption also has the attraction that these leave out. The error in a change was 1.2 eV, against 2.1 for predicting none. HSE06's thermodynamic levels in two silicate glasses failed against redox potentials in melts: under 80% of pairs were in order, and changes were worse than predicting none. A melt compensates each charge and these cells don't, and the errors follow the defect's charge, by about 1 eV for each unit.", "definitions": "A level is the Fermi level at which two relaxed charges are equal in energy, whatever barrier lies between them. A vertical level keeps the atoms of its first charge, and has no attraction between electron and hole. Each method's edges are its own highest filled and lowest empty levels of the same cell with nothing added. They can be tail states, and they and the film's own traps can lie on the miscoordinated atoms that a fast quench leaves. U is the level at which a charge gains an electron less that at which it loses one. It is given only at sites where every carrier is on or beside the defect, and the spin on the P changes in both steps with no bond between anions made or broken, so its mean needn't be the difference of the mean levels. A carrier counts as spread if under about half of it lies in a sphere of 15 atoms' volume. So small a cell can't hold a shallow, hydrogen-like state. A state with no unpaired electron is spin-restricted. Each method has its own state of each charge, which is the lowest that it found, except that one with a spread carrier has to be 0.7 eV lower to count, and one with a carrier trapped elsewhere 0.5 eV. Charges that weren't tried can be lower, as the film itself can trap further carriers. A bond is any contact within 0.45 Å of the covalent radii's sum that no third atom bridges at over 80°. Formation energies have the Fermi level at the method's own valence edge, and exchange atoms with black P and double hcp La. They leave out what the glass itself gained, where undoing the defect shows a gain. If the P held all the change, its formal valence would be the charge plus 3. An atom's spin or share is that in its Voronoi cell.", "charges_tried": ["+2", "+1", "0", "−1"], "site": "5 of 6", "place_angstrom": [7.83, 6.08, 2.73], "bonds_of_the_La_that_was_there_in_r2scan": "O at 2.36, O at 2.43, O at 2.43, O at 2.48, O at 2.58, O at 2.69, O at 2.86, O at 3.18 Å", "the_host_cells_atoms_by_number_of_bonds_in_r2scan": {"La": {"5": 8, "6": 17, "7": 15, "8": 2}, "O": {"3": 3, "4": 47, "5": 12, "6": 1}}, "structure_before_relaxing_made_from_the_r2scan_host": {"lattice_angstrom": [[12.421, 0.421, 0.186], [0.425, 12.312, 0.241], [0.185, 0.238, 12.143]], "positions_angstrom": {"La1": [4.16, 7.69, 5.84], "La2": [9.65, 11.9, 9.86], "La3": [10.95, 7.91, 4.19], "La4": [7.41, 8.99, 4.88], "La5": [1.46, 9.87, 4.12], "La6": [0.98, 8.54, 7.6], "La7": [1.62, 6.64, 2.17], "La8": [3.49, 9.17, 10.96], "La9": [10.35, 8.55, 9.67], "La10": [2.48, 11.75, 0.96], "La11": [3.89, 10.97, 7.68], "La12": [0.43, 1.17, 6.45], "La13": [2.88, 1.97, 9.9], "La14": [11.09, 0.85, 3.43], "La15": [5.96, 11.67, 10.76], "La16": [8.38, 11.49, 2.75], "La17": [4.83, 6.02, 12.04], "La18": [8.47, 5.75, 6.68], "La19": [6.52, 2.39, 9.13], "La20": [6.88, 8.6, 8.55], "La21": [10.77, 6.17, 0.32], "La22": [4.8, 8.68, 2.32], "La23": [4.47, 5.54, 8.35], "La24": [11.04, 4.44, 4.1], "La25": [4.81, 12.5, 3.65], "La26": [1.34, 4.95, 6.2], "La27": [11.62, 10.38, 1.04], "La28": [1.58, 5.58, 10.2], "La29": [1.01, 11.6, 9.94], "La30": [7.2, 2.44, 3.92], "La31": [7.65, 8.65, 12.23], "La32": [10.48, 10.85, 6.29], "La33": [9.29, 2.31, 6.63], "La34": [1.57, 3.12, 1.08], "La35": [8.09, 5.39, 10.48], "La36": [11.13, 4.41, 8.86], "La37": [4.08, 2.4, 6.28], "La38": [5.24, 2.47, 0.69], "La39": [7.07, 12.0, 6.69], "La40": [11.02, 2.14, 12.18], "La41": [4.62, 4.96, 3.65], "O42": [3.0, 7.71, 3.79], "O43": [6.21, 4.19, 10.94], "O44": [0.93, 1.55, 11.61], "O45": [8.65, 6.51, 12.48], "O46": [6.22, 6.57, 7.38], "O47": [10.91, 5.13, 6.61], "O48": [0.17, 11.58, 5.33], "O49": [8.94, 6.93, 8.77], "O50": [10.26, 6.12, 2.58], "O51": [5.58, 9.43, 6.55], "O52": [8.47, 3.92, 8.38], "O53": [4.4, 3.28, 8.46], "O54": [2.92, 3.92, 11.28], "O55": [3.86, 4.99, 5.91], "O56": [12.84, 6.0, 4.26], "O57": [6.54, 7.21, 10.6], "O58": [2.16, 9.82, 9.03], "O59": [6.74, 2.1, 6.32], "O60": [6.37, 0.97, 2.03], "O61": [1.81, 2.81, 5.64], "O62": [5.86, 7.16, 4.21], "O63": [1.36, 10.24, 11.85], "O64": [5.23, 9.75, 0.22], "O65": [5.13, 9.86, 9.39], "O66": [8.86, 0.67, 4.42], "O67": [4.46, 12.48, 5.9], "O68": [12.52, 8.84, 2.68], "O69": [11.47, 10.37, 8.65], "O70": [3.43, 11.86, 10.85], "O71": [0.65, 5.27, 0.39], "O72": [5.96, 6.87, 1.39], "O73": [3.56, 6.82, 10.21], "O74": [2.58, 9.47, 6.21], "O75": [9.76, 10.01, 4.17], "O76": [1.96, 0.55, 8.1], "O77": [4.83, 2.62, 4.08], "O78": [1.05, 4.01, 8.54], "O79": [11.15, 2.11, 8.19], "O80": [6.52, 4.14, 2.39], "O81": [6.75, 11.35, 4.43], "O82": [8.04, 13.15, 10.68], "O83": [10.39, 4.28, 11.19], "O84": [0.61, 11.32, 2.32], "O85": [4.95, 1.61, 10.93], "O86": [12.11, 9.07, 5.85], "O87": [11.63, 2.87, 2.13], "O88": [8.2, 9.97, 10.22], "O89": [8.64, 4.17, 4.69], "O90": [7.45, 9.22, 2.36], "O91": [10.29, 12.47, 1.75], "O92": [10.29, 8.6, -0.15], "O93": [3.28, 4.7, 1.86], "O94": [2.38, 6.64, 7.57], "O95": [11.16, 2.42, 5.19], "O96": [3.21, 1.4, 1.52], "O97": [11.44, 12.35, 11.29], "O98": [5.79, 12.6, 8.54], "O99": [9.22, 12.53, 7.67], "O100": [3.27, 7.61, 0.82], "O101": [3.46, 10.71, 2.91], "O102": [8.82, 7.14, 4.86], "O103": [11.84, 6.82, 9.96], "O104": [8.43, 9.8, 6.94], "P105": [7.83, 6.08, 2.73]}}, "gap_in_hse06_ev": 4.7, "gap_in_r2scan_ev": 3.69, "levels": [{"charges": "+2/+1", "above_valence_edge_in_hse06_ev": 3.77, "below_conduction_edge_in_hse06_ev": 0.93, "above_valence_edge_in_r2scan_ev": 2.99, "notes_on_hse06": ["Here a carrier lies mainly on the film's atoms beyond the defect's first neighbours at charge +1, in a trap that the film has anyway or that the defect made."]}, {"charges": "+1/0", "above_valence_edge_in_hse06_ev": 2.12, "below_conduction_edge_in_hse06_ev": 2.57, "above_valence_edge_in_r2scan_ev": 1.5, "notes_on_hse06": ["Here a carrier lies mainly on the film's atoms beyond the defect's first neighbours at charge +1, in a trap that the film has anyway or that the defect made."]}, {"charges": "0/−1", "above_valence_edge_in_hse06_ev": 4.11, "below_conduction_edge_in_hse06_ev": 0.58, "above_valence_edge_in_r2scan_ev": 3.33, "notes_on_hse06": ["Here a carrier lies mainly on the film's atoms beyond the defect's first neighbours at charge −1, in a trap that the film has anyway or that the defect made."]}, {"charges": "+2/0", "above_valence_edge_in_hse06_ev": 2.95, "below_conduction_edge_in_hse06_ev": 1.75, "above_valence_edge_in_r2scan_ev": 2.24}], "vertical_levels": [{"from_charge": "0", "to_charge": "+1", "above_valence_edge_in_hse06_ev": 0.24, "below_conduction_edge_in_hse06_ev": 4.46}], "states_in_hse06": [{"charge": "+2", "unpaired_electrons": 0, "lowest_of_the_charges_tried_at_fermi_levels": "below 2.95 eV", "formation_energy_in_r2scan_ev": -1.0, "correction_included_in_hse06_ev": -0.05, "bonds_of_the_added_P": "O at 1.52, O at 1.53, O at 1.55, O at 1.55 Å", "unpaired_electrons_tried_in_either_method": [0], "starts": {"HSE06": 1, "r²SCAN": 11}, "largest_force_ev_per_angstrom": 0.042, "relaxed_positions_of_atoms_that_moved_over_0.15_angstrom": {"La4": [7.51, 8.81, 4.75], "La17": [4.73, 5.89, 11.87], "La19": [6.41, 2.32, 8.91], "La21": [10.82, 5.95, 0.16], "La24": [10.86, 4.42, 4.24], "La30": [7.28, 2.45, 4.06], "La31": [7.78, 8.67, 12.33], "La33": [9.35, 2.19, 6.72], "La35": [8.0, 5.27, 10.33], "La37": [4.04, 2.49, 6.03], "La38": [5.19, 2.3, 0.69], "La39": [7.06, 11.84, 6.67], "La41": [4.77, 5.2, 3.64], "O43": [5.94, 4.51, 9.94], "O45": [6.91, 4.56, 12.63], "O47": [11.18, 5.14, 6.64], "O50": [8.52, 5.96, 1.12], "O53": [4.23, 3.13, 8.23], "O55": [3.85, 5.13, 5.77], "O56": [12.62, 6.02, 4.05], "O57": [6.79, 7.18, 10.87], "O62": [5.65, 7.48, 4.21], "O67": [4.29, 12.54, 5.83], "O72": [6.1, 6.46, 1.58], "O77": [5.02, 2.87, 3.92], "O80": [7.2, 4.66, 2.91], "O87": [11.48, 3.0, 2.14], "O89": [8.76, 3.91, 5.17], "O90": [7.34, 9.36, 2.33], "O92": [10.07, 8.19, -0.14], "O94": [2.16, 6.59, 7.61], "O100": [3.43, 7.52, 0.77], "O102": [9.08, 7.01, 4.88], "O103": [11.74, 6.65, 10.12], "P105": [7.19, 5.36, 1.56]}}, {"charge": "+1", "unpaired_electrons": 1, "carriers": "some trapped elsewhere in the film", "formation_energy_in_r2scan_ev": 1.99, "correction_included_in_hse06_ev": -0.04, "bonds_of_the_added_P": "O at 1.51, O at 1.52, O at 1.55, O at 1.55 Å", "atoms_with_most_spin": [{"atom": "La21", "spin": 0.27, "from_the_added_atom_angstrom": 3.9, "bonds": "O at 2.29, O at 2.39, O at 2.42, O at 2.48, O at 2.48, La at 4.39 Å"}, {"atom": "La3", "spin": 0.17, "from_the_added_atom_angstrom": 5.4, "bonds": "O at 2.28, O at 2.28, O at 2.38, O at 2.39, O at 2.60, La at 4.39 Å"}, {"atom": "La24", "spin": 0.17, "from_the_added_atom_angstrom": 4.7, "bonds": "O at 2.23, O at 2.38, O at 2.39, O at 2.54, O at 2.70 Å"}], "other_minima": [{"uncorrected_energy_over_this_in_hse06_ev": 0.64, "unpaired_electrons": 1, "carriers": "on or beside the defect"}], "unpaired_electrons_tried_in_either_method": [1], "starts": {"HSE06": 4, "r²SCAN": 23}, "largest_force_ev_per_angstrom": 0.011, "relaxed_positions_of_atoms_that_moved_over_0.15_angstrom": {"La4": [7.48, 8.83, 4.76], "La17": [4.66, 5.88, 11.88], "La19": [6.43, 2.34, 8.92], "La21": [10.79, 5.99, 0.26], "La24": [10.92, 4.48, 4.24], "La30": [7.31, 2.49, 4.04], "La33": [9.38, 2.22, 6.71], "La35": [7.99, 5.3, 10.36], "La37": [4.07, 2.49, 6.03], "La38": [5.16, 2.3, 0.69], "La41": [4.75, 5.2, 3.64], "O43": [5.94, 4.51, 9.94], "O45": [6.81, 4.55, 12.64], "O47": [11.14, 5.13, 6.68], "O50": [8.41, 5.98, 0.95], "O53": [4.24, 3.14, 8.23], "O55": [3.87, 5.11, 5.78], "O57": [6.73, 7.2, 10.85], "O62": [5.64, 7.48, 4.22], "O72": [6.04, 6.47, 1.58], "O77": [5.04, 2.88, 3.91], "O80": [7.23, 4.71, 2.88], "O89": [8.79, 3.94, 5.15], "O90": [7.31, 9.38, 2.31], "O92": [10.06, 8.23, -0.13], "O94": [2.2, 6.61, 7.6], "O100": [3.38, 7.51, 0.78], "O102": [9.05, 7.08, 4.98], "O103": [11.76, 6.69, 10.1], "P105": [7.13, 5.37, 1.52]}}, {"charge": "0", "unpaired_electrons": 0, "carriers": "on or beside the defect", "lowest_of_the_charges_tried_at_fermi_levels": "above 2.95 eV and below 4.11 eV", "formation_energy_in_r2scan_ev": 3.49, "bonds_of_the_added_P": "O at 1.57, O at 1.58, O at 1.60, La at 3.20, La at 3.20 Å", "other_minima": [{"uncorrected_energy_over_this_in_hse06_ev": 0.14, "unpaired_electrons": 0}], "unpaired_electrons_tried_in_either_method": [0, 2], "starts": {"HSE06": 2, "r²SCAN": 43}, "largest_force_ev_per_angstrom": 0.046, "relaxed_positions_of_atoms_that_moved_over_0.15_angstrom": {"La1": [4.2, 7.79, 6.09], "La2": [9.55, 11.68, 10.11], "La3": [10.95, 8.11, 4.26], "La5": [1.34, 10.17, 4.23], "La6": [0.89, 8.4, 7.61], "La7": [1.44, 6.76, 2.01], "La9": [10.45, 8.34, 9.92], "La12": [0.44, 1.39, 6.34], "La14": [11.07, 1.11, 3.36], "La17": [5.03, 5.95, 11.94], "La18": [8.22, 5.84, 6.8], "La20": [6.86, 8.66, 8.7], "La21": [10.82, 5.35, 0.82], "La22": [4.9, 8.9, 2.23], "La23": [4.55, 5.34, 8.4], "La24": [10.54, 4.71, 4.32], "La26": [1.56, 5.04, 6.03], "La27": [11.65, 10.59, 1.09], "La30": [7.22, 2.52, 4.06], "La31": [8.09, 8.61, 12.36], "La32": [10.42, 10.85, 6.45], "La33": [9.27, 2.24, 6.76], "La34": [1.72, 3.08, 0.97], "La36": [11.27, 4.6, 8.63], "La37": [4.15, 2.43, 6.13], "La40": [11.12, 2.13, 12.02], "La41": [4.52, 5.16, 3.65], "O42": [2.37, 6.15, 3.99], "O43": [6.06, 4.51, 10.1], "O45": [7.22, 4.45, 12.74], "O46": [6.14, 6.72, 7.42], "O47": [11.51, 5.47, 6.31], "O48": [0.0, 11.79, 5.32], "O50": [9.42, 6.69, -0.43], "O51": [5.59, 9.53, 6.74], "O52": [8.64, 4.0, 8.32], "O53": [4.35, 3.06, 8.34], "O54": [2.87, 3.86, 11.14], "O55": [4.13, 4.91, 5.98], "O56": [11.66, 6.29, 2.9], "O57": [6.76, 7.29, 10.92], "O58": [2.11, 9.66, 9.03], "O61": [1.92, 2.88, 5.47], "O62": [5.36, 7.56, 4.18], "O64": [4.55, 10.17, 0.34], "O65": [5.01, 9.77, 9.53], "O68": [12.68, 9.08, 2.82], "O69": [11.36, 10.23, 8.67], "O70": [3.27, 11.91, 10.64], "O71": [0.7, 5.31, 0.25], "O72": [6.65, 6.4, 1.69], "O75": [9.61, 9.98, 4.14], "O76": [1.77, 0.46, 7.98], "O77": [4.98, 2.78, 3.97], "O79": [11.23, 2.38, 8.05], "O80": [8.8, 5.01, 2.24], "O83": [10.57, 4.2, 11.0], "O84": [0.68, 11.59, 2.36], "O86": [12.12, 9.25, 5.83], "O87": [11.53, 3.15, 1.84], "O88": [7.87, 10.04, 10.37], "O89": [8.53, 4.05, 5.29], "O90": [7.22, 9.48, 2.18], "O92": [10.02, 9.51, -0.21], "O93": [3.84, 4.32, 1.56], "O95": [11.07, 2.66, 5.12], "O98": [5.75, 12.44, 8.59], "O99": [9.2, 12.42, 7.82], "O100": [3.55, 7.44, 0.98], "O101": [3.47, 10.58, 3.05], "O102": [8.99, 7.09, 5.0], "O103": [12.21, 7.12, 9.37], "P105": [7.25, 4.97, 2.0]}}, {"charge": "−1", "unpaired_electrons": 1, "carriers": "some trapped elsewhere in the film", "lowest_of_the_charges_tried_at_fermi_levels": "above 4.11 eV", "formation_energy_in_r2scan_ev": 6.82, "correction_included_in_hse06_ev": 0.17, "bonds_of_the_added_P": "O at 1.57, O at 1.58, O at 1.60, La at 3.17, La at 3.21 Å", "atoms_with_most_spin": [{"atom": "La9", "spin": 0.12, "from_the_added_atom_angstrom": 6.0, "bonds": "O at 2.24, O at 2.39, O at 2.42, O at 2.43, O at 2.53 Å"}, {"atom": "O71", "spin": 0.1, "from_the_added_atom_angstrom": 6.1, "bonds": "La at 2.36, La at 2.37, La at 2.39, La at 2.39 Å"}], "other_minima": [{"uncorrected_energy_over_this_in_hse06_ev": 0.7, "unpaired_electrons": 1, "carriers": "on or beside the defect"}], "unpaired_electrons_tried_in_either_method": [1], "starts": {"HSE06": 3, "r²SCAN": 46}, "largest_force_ev_per_angstrom": 0.03, "relaxed_positions_of_atoms_that_moved_over_0.15_angstrom": {"La1": [4.2, 7.8, 6.08], "La2": [9.52, 11.65, 10.14], "La3": [10.95, 8.09, 4.26], "La5": [1.33, 10.15, 4.23], "La6": [0.89, 8.38, 7.62], "La7": [1.39, 6.74, 1.95], "La8": [3.31, 9.04, 10.95], "La9": [10.54, 8.28, 10.0], "La12": [0.44, 1.36, 6.31], "La13": [2.78, 2.0, 9.78], "La14": [11.05, 1.06, 3.36], "La15": [5.82, 11.62, 10.78], "La17": [4.99, 5.9, 11.91], "La18": [8.24, 5.84, 6.81], "La20": [6.84, 8.65, 8.71], "La21": [10.8, 5.36, 0.83], "La22": [4.86, 8.85, 2.2], "La23": [4.51, 5.33, 8.38], "La24": [10.53, 4.65, 4.29], "La26": [1.57, 5.06, 5.96], "La30": [7.22, 2.49, 4.07], "La31": [8.04, 8.62, 12.34], "La32": [10.41, 10.81, 6.48], "La33": [9.28, 2.22, 6.78], "La34": [1.75, 3.05, 1.01], "La36": [11.32, 4.58, 8.63], "La37": [4.13, 2.41, 6.12], "La39": [7.02, 11.85, 6.72], "La40": [11.11, 2.12, 12.04], "La41": [4.52, 5.15, 3.63], "O42": [2.36, 6.12, 3.95], "O43": [6.06, 4.5, 10.07], "O45": [7.23, 4.43, 12.72], "O46": [6.13, 6.7, 7.41], "O47": [11.53, 5.4, 6.28], "O48": [-0.01, 11.75, 5.33], "O50": [9.37, 6.69, -0.41], "O51": [5.58, 9.53, 6.73], "O52": [8.67, 3.99, 8.33], "O53": [4.35, 3.05, 8.32], "O55": [4.11, 4.89, 5.95], "O56": [11.64, 6.27, 2.91], "O57": [6.72, 7.27, 10.91], "O61": [1.9, 2.89, 5.45], "O62": [5.35, 7.55, 4.16], "O64": [4.5, 10.14, 0.32], "O65": [4.96, 9.74, 9.52], "O68": [12.68, 9.08, 2.84], "O69": [11.31, 10.17, 8.68], "O70": [3.28, 11.97, 10.62], "O71": [0.72, 5.09, 0.36], "O72": [6.58, 6.35, 1.69], "O75": [9.6, 9.94, 4.13], "O76": [1.79, 0.5, 7.95], "O77": [4.98, 2.75, 3.97], "O78": [1.19, 3.93, 8.6], "O79": [11.26, 2.34, 8.04], "O80": [8.77, 5.03, 2.24], "O83": [10.57, 4.21, 11.01], "O84": [0.68, 11.58, 2.36], "O87": [11.43, 3.11, 1.91], "O88": [7.78, 10.05, 10.37], "O89": [8.53, 4.04, 5.3], "O90": [7.18, 9.45, 2.18], "O92": [9.89, 9.61, -0.21], "O93": [3.89, 4.27, 1.57], "O94": [2.49, 6.64, 7.47], "O95": [11.04, 2.61, 5.12], "O96": [3.32, 1.25, 1.56], "O98": [5.76, 12.41, 8.57], "O99": [9.2, 12.4, 7.81], "O100": [3.52, 7.39, 0.95], "O101": [3.47, 10.55, 3.05], "O102": [8.98, 7.08, 5.01], "O103": [12.17, 6.96, 9.21], "P105": [7.23, 4.93, 1.98]}}]}